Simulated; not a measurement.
{"formula": "Ag2GaBSe4", "space_group": "I-4", "property": "point defect", "of": {"defect": "Se on B's site"}, "method": {"name": "r²SCAN supercell at one k-point, searched from several starting structures in PBEsol, corrected for its size, and set against HSE06's band edges", "program": "VASP 6.6.1, with our DFT code for the band edges and the permittivity, and pydefect 0.10.1 for the correction", "known_error": "This sort of defect wasn't checked systematically, but donors' levels deeper than 0.1 eV were 0.4 eV from measured ones on average, and anion vacancies' 0.6 eV; formation energies were 0.5 eV off for Schottky and Frenkel pairs, nearly all in halides, and a like calculation of neutral oxygen vacancies was 0.8 eV off."}, "notes": ["Charges from +3 to −3 were calculated, in a supercell of 48 atoms whose images lie 10.6 Å apart. There, at one mean-value k-point, away from Γ, VASP relaxed 27 defect structures with PBEsol, and then, with r²SCAN, the best at each charge that the defect held. A relaxation stops, often at its first step in the second functional, once it is predicted to gain under 4 meV more in the first or 8 meV in the second, and that gain is counted. One that runs out of steps may have up to 50 meV left. The size correction (after Kumagai and Oba) uses a static permittivity of 10.1 to 11.0 by axis.", "Only the nearest neighbours are listed, so longer bonds may be left out.", "The remaining notes are on the crystal's structure and ground state.", "r²SCAN puts Cu's and Ag's filled d levels too high, so such a compound's gap is typically 0.6 to 1.1 eV too narrow, and can close."], "caution": "Some of these results are doubtful; see the notes after them.", "structure": {"cell": {"a": 5.883, "c": 10.154}, "sites": [["Ag", "2a", 0, 0, 0], ["Ag", "2c", 0, 0.5, 0.25], ["Ga", "2b", 0, 0, 0.5], ["B", "2d", 0, 0.5, 0.75], ["Se", "8g", 0.1935, 0.2786, 0.6366]], "relaxed_in": "r²SCAN", "starting_structure": "a calculated one from the Alexandria database"}, "values": {"stable_charges": null, "transition_levels": null, "formation_energy_with_fermi_level_at_valence_band_top_eV": null, "formation_energy_with_fermi_level_in_mid_gap_eV": null}, "ground_state": {"method": "r²SCAN", "program": "our DFT code", "energy_above_hull_meV_per_atom": 29, "magnetic_order": "none"}, "notes_on_the_results": {"notes": ["The band edges are HSE06's, by our DFT code, 1.9 eV apart. Aligned by the mean electrostatic potential, HSE06's valence-band top lies 0.39 eV below r²SCAN's, and its conduction-band bottom 0.23 eV above r²SCAN's, whose gap is 1.31 eV with the supercell's settings. Unless it is said below, a deep level stays put while those edges move, so its depth changes by that edge's shift.", "The defect's levels aren't settled, since at a charge of −3 the whole cell rearranged. Started from the same rearrangement, the perfect supercell gains nothing that matters in PBEsol, so the rearrangement is the defect's own, and reaches too far for this cell.", "The study goes on without counting those runs of the defect, so none of the numbers below is settled. That leaves no calculated state at a charge of −3, though one there may be stable. It may lie far lower, so any formation energy below may be far too high, and any charge beyond those that were calculated is a guess. As the Fermi level rises through the gap, the defect's charge goes from +1 to 0, then −1, then −2. (+1/0) lies 0.55 eV above the valence-band top and 1.39 eV below the conduction-band bottom. (0/−1) lies 0.86 eV above the valence-band top and 1.07 eV below the conduction-band bottom. (−1/−2) lies 1.79 eV above the valence-band top and 0.14 eV below the conduction-band bottom.", "At a charge of +1, it has 4 Se at 2.48 to 2.57 Å, where B had 4 Se at 2.08 Å. At a charge of 0, with one unpaired electron and 53% of the atoms' spin on two Se, it has 3 Se at 2.46 to 2.65 Å and 1 Ag at 2.87 Å, where B had 4 Se at 2.08 Å (of which 1 Se is now 3.17 Å away), and lies 1.1 Å off the site, and one Ag atom has moved 1.3 Å towards the defect's site. At a charge of −1, it has 3 Se at 2.41 to 2.58 Å, where B had 4 Se at 2.08 Å (of which 1 Se is now 3.22 Å away), and lies 1.1 Å off the site, and one Ag atom has moved 1.1 Å off its site. At a charge of −2, with one unpaired electron and 48% of the atoms' spin on one Se, it has 3 Se at 2.50 to 3.04 Å and 1 Ag at 2.78 Å, where B had 4 Se at 2.08 Å (of which 1 Se is now 3.24 Å away), and lies 1.4 Å off the site, and one Ag atom has moved 1.3 Å towards the defect's site.", "Formation energy, not settled: 1.92 eV with the Fermi level in mid-gap (1.48 eV at the valence-band top and 0.81 eV at the conduction-band bottom), under the conditions of growth that favour the defect most, with chemical potentials, counted from the elements at 0 K, of −0.11 eV for Se and −0.37 eV for B, in equilibrium with solid BSe from our own calculations and solid BSe₂ from the Materials Project. These energies put the crystal 29 meV per atom above its competing phases of other formulas, which is within the functional's error, so it is taken as level with them, which narrows the chemical potentials' range or fixes them.", "At a charge of 0 the defect can capture an electron from the conduction-band bottom, which frees 1.07 eV. Its luminescence isn't settled, since its levels aren't, so these numbers are only for information. The atoms then move, by 14.3 amu^½ Å in mass-weighted distance, and give 0.26 eV to phonons, so the emission peaks at 0.81 eV. Of that relaxation, 0.06 eV is the correction for the cell's size, mostly for the ions' polarisation beyond it. The motion and its forces are only those within the cell. By the forces that set off that motion, the phonons' mean energy is 18 meV, and so the Huang–Rhys factor is 15. That makes the band 0.16 eV wide at half its height in the cold, and 0.28 eV at 300 K. The two states' parabolas cross 0.63 eV up, which is the classical barrier to capture without light. Any error in HSE06's gap passes into these energies.", "At a charge of −1 and −3 at least one starting structure didn't settle, or rearranged the whole cell, and is left out. That near the conduction-band bottom, and at so high a charge, (−1/−2) may not lie in the gap at all, given the error of the correction for the cell's size.", "These further numbers aren't settled. A state at a charge of −3 isn't counted, since the whole cell rearranged. If it is counted, then by r²SCAN's own states, at +1, 0, −1, −2 and −3, (−1/−3) lies 0.25 eV below the conduction-band bottom."]}, "run_times": {"this_property": ["Our DFT code, r²SCAN single point (8 atoms, 4×4×4 k-mesh): 5 s on 4 vCPUs (AMD EPYC 9R45).", "Our DFT code, HSE06 single point with band energies (8 atoms, 5×5×5 k-mesh, bands at 1 k-point): 82 s on 16 vCPUs (AMD EPYC).", "Our DFT code, r²SCAN single point with band energies (8 atoms, 5×5×5 k-mesh, bands at 4 k-points): 12 s on 4 vCPUs (AMD EPYC).", "Our DFT code, r²SCAN DFPT Γ-point phonons, permittivity and Born charges with their ground state (8 atoms, 128 k-points, 432-point k-mesh for the density and further k-points of its own for the field's response): 77 s on 16 vCPUs (AMD EPYC).", "pydefect, finite-size charge corrections, 38 runs: 2 to 4 s each on 4 vCPUs (AMD EPYC), summing to 1.7 min.", "Its runs, timed or not, include those on the perfect crystal, and any on an element, but not those behind its hull of competing phases."]}}